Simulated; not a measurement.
{"step": "H2* + F* → HF* + H*", "face": "tetragonal MoSi₂(112)", "about": "Part of a network of reactions for the thermal atomic layer deposition of MoSi2 on itself. The slab was cut from the crystal at rev-vdW-DF2's lattice (a = 3.215, c = 7.867 Å), and is 8.3 Å thick, with its lowest 57% of atoms held and Si outermost. In rev-vdW-DF2 it had the lowest surface energy of 19 endings of 9 low-index faces that aren't polar, each in its smallest cell, at chemical potentials midway between those of the film's equilibria with its two neighbouring solids. In rev-vdW-DF2's tests of this slab with Cl, CO and an adatom, a finer k-mesh than the energies' moved an energy of adsorption by up to 0.02 eV (1.8%), a wider cell (where the site was the same) by 0.03 eV (2.3%), and more held layers by 0.09 eV (7.4%), where the percentages are of those energies' mean size. Its outer atoms shift off their symmetric places, in patterns that lie within 0.02 eV a cell of one another. The film is taken to be this form of the crystal, though it may grow in another, or be amorphous.", "method": "Plane-wave PAW DFT in our DFT code. rev-vdW-DF2 made the structures and vibrations, from starts that learned potentials proposed, and r²SCAN+rVV10, optB88-vdW and RPBE are single points on those structures. optB88-vdW is close kin to rev-vdW-DF2, so their agreement shows little, and RPBE has no dispersion, so it binds large fragments too weakly. A star marks what is adsorbed. Each fragment is alone in its cell on a clean face, where a film that grows is crowded and rough. Energies are electronic, with no zero-point energy unless they say so. The slab is Mo24Si60, with its lowest 48 atoms held, in a cell of 1.24 nm² by 25 Å, with a dipole correction. Its k-mesh is 2×2 shifted for structures and 3×3 for energies, which are extrapolated from a Gaussian smearing of 0.2 eV. Each energy had a search for lower electronic states. rev-vdW-DF2's also tested for a magnet, and the other methods have spin only where it found one. Wavenumbers are with the slab held still, so by the reduced mass the stretch of a bond to one of its atoms is too low, by up to about half where that atom is much the lighter. Reactants and products are each at their lowest found, and apart, from runs that aren't among those timed here. For a metal complex that any cycle doses, a whole silane, H2, O2, O3 and N2O, that is only among the forms in which it lands from the gas. Atoms count as bonded within 1.22 times the sum of their covalent radii plus 0.1 Å, and hollows of different stacking aren't told apart.", "search": "The learned potential PET-MAD began 18 scans and 40 guesses with the bonds half made, and refined the lowest, which it also tried at 24 other places. Another learned potential climbed from 32 copies of the lowest tops. DFT tried 3 of the lowest paths, and a lower one may exist. Moves between sites and conformers are taken to be faster than the step. One calculator jumped between all these structures, which is the likely cause of any warning on its trajectory's energy.", "known_errors": ["Against 15 barriers of small molecules on Ru, Rh, Ir and NiAl, derived from measurements (three are those of functionals that match molecular beams, one of them RPBE), the mean absolute error was 0.41 eV (46% of the mean size) in rev-vdW-DF2, 0.50 (55%) in r²SCAN+rVV10, 0.35 (39%) in optB88-vdW and 0.16 (18%) in RPBE. On average rev-vdW-DF2 put the 7 from the gas 0.56 eV (77%) too low, the 5 splittings on the surface 0.29 eV (31%) too low and the 3 recombinations 0.28 eV (22%) too high. In rev-vdW-DF2, 29 differences between them of over 0.2 eV (0.87 on average) were 58% off, and 86% had the right sign. So rev-vdW-DF2 missed our pass mark (0.2 eV and 25%, with differences under 50% off and 85% right in sign). RPBE met it. Trends between faces are barely tested. No measured case had a halogen, a precursor or a large ligand, or was on Mo or a silicide.", "A random 162 steps were searched again on PET-MAD alone, about three times as hard and from another seed. In rev-vdW-DF2 its top was over 0.1 eV lower (about 14% of a typical barrier) in 24, and that much higher in 11. Only 10 of the lower ones were converged saddles that lead to the products, and those were at most 0.5 eV lower.", "As a test of the program alone, VASP made r²SCAN+rVV10 single points on the same structures for 1099 steps of smaller fragments without spin. Its barriers differed from our DFT code's by a mean 0.004 eV (0.6% of their mean size), and by at most 0.03."], "outcome": "The top is a saddle that was converged on DFT's forces, with a negative curvature along its mode. DFT relaxations from its two sides gave the structures before and after it. Those could stop at 0.05 eV/Å, so either may be a shelf and no true minimum.", "top_above_the_reactants_eV": {"rev-vdW-DF2": 1.67, "r²SCAN+rVV10": 1.72, "optB88-vdW": 1.75, "RPBE": 1.78, "range": "0.11 eV, 6% of their mean size (0.08 eV without RPBE)"}, "reaction_energy_eV": {"rev-vdW-DF2": 1.0, "r²SCAN+rVV10": 1.0, "optB88-vdW": 1.06, "RPBE": 0.95, "range": "0.11 eV, 11% of their mean size (0.06 eV without RPBE)", "signs": "agree"}, "rates": {"about": "By transition-state theory, at kT/h over the highest in free energy of the top and the two sides, with no tunnelling, diffusion or count of equivalent paths. Where two fragments meet, a constant is per site, and is to be multiplied by both coverages. The adsorbate's atoms vibrate harmonically on a rigid slab, with imaginary modes and those under 50 cm⁻¹ raised to that, which understates the entropy of what is loosely bound.", "°C": [200, 300, 400], "forward": {"rev-vdW-DF2_zero_point_change_to_the_top_eV": 0.04, "rev-vdW-DF2_prefactor_over_the_top_at_300_°C_per_s": "1.0e+10", "log10_rate_constant_per_s": {"rev-vdW-DF2": [-8.0, -5.0, -2.9], "r²SCAN+rVV10": [-8.5, -5.4, -3.3], "optB88-vdW": [-8.8, -5.7, -3.5], "RPBE": [-9.2, -6.0, -3.8], "range": [1.2, 1.0, 0.9], "range_without_RPBE": [0.8, 0.7, 0.6]}}, "backward": {"rev-vdW-DF2_zero_point_change_to_the_top_eV": -0.08, "rev-vdW-DF2_prefactor_over_the_top_at_300_°C_per_s": "1.8e+11", "log10_rate_constant_per_s": {"rev-vdW-DF2": [5.0, 6.0, 6.8], "r²SCAN+rVV10": [4.5, 5.6, 6.4], "optB88-vdW": [4.8, 5.9, 6.6], "RPBE": [3.3, 4.6, 5.5], "range": [1.7, 1.4, 1.3], "range_without_RPBE": [0.5, 0.4, 0.4]}}}, "in_rev-vdW-DF2": {"apart": {"H2*": "no bond to the slab", "F*": "F to 1 Si", "HF*": "no bond to the slab", "H*": "H to 1 Si"}, "along_the_path": {"before": {"eV_against_the_top_on_the_structures_mesh": -1.02, "parting_H1–H2_Å": 0.75, "forming_H2–F3_Å": 2.74, "bonded": "F to 1 Si"}, "top": {"eV_against_the_top_on_the_structures_mesh": 0.0, "parting_H1–H2_Å": 0.99, "forming_H2–F3_Å": 1.23, "bonded": "H to 1 Si; F to 1 Si"}, "after": {"eV_against_the_top_on_the_structures_mesh": -0.61, "parting_H1–H2_Å": 1.68, "forming_H2–F3_Å": 0.94, "bonded": "H to 1 Si"}}, "at_the_top": {"bonds_to_the_slab_Å": {"H1–Si(s)": [1.7], "F3–Si(s)": [1.95]}, "own_bonds_Å": {"H1–H2": 0.99, "H2–F3": 1.23}, "bader_charge_e": -0.8, "bader_charges_e": {"H1": -0.48, "H2": 0.46, "F3": -0.77}, "work_function_eV": {"clean": 4.58, "with_it": 4.57}, "largest_move_of_a_slab_atom_Å": 0.2, "wavenumbers_cm-1": "806i 113 206 412 464 990 1062 1492 1543", "structure_Å": "H1 0.00 0.00 1.69; H2 -0.97 0.19 1.72; F3 -2.16 0.51 1.63; Si(s) 0.39 -0.06 0.03; Si(s) -2.23 0.73 -0.30"}}, "run_times": ["a search for a fragment's poses with the learned potential PET-MAD (86 atoms): 152 s on 16 vCPUs (AMD EPYC).", "a search for a step's saddles with the learned potential PET-MAD (87 atoms): 1,072 s on 16 vCPUs (AMD EPYC).", "rev-vdW-DF2 search for a saddle and its ends in our DFT code, with the learned potential PET-MAD choosing the steps (87 atoms): 657 s on 16 vCPUs (AMD EPYC).", "rev-vdW-DF2 relaxation of a slab in our DFT code (84 atoms): 23 s on 16 vCPUs (AMD EPYC).", "rev-vdW-DF2 single point on a slab in our DFT code, with a search for lower electronic states, 3 runs (84 to 87 atoms): 16 to 216 s each on 16 vCPUs (AMD EPYC).", "r²SCAN+rVV10 single point on a slab in our DFT code, with a search for lower electronic states, 2 runs (84 to 87 atoms): 92 to 116 s each on 16 vCPUs (AMD EPYC).", "optB88-vdW single point on a slab in our DFT code, with a search for lower electronic states, 2 runs (84 to 87 atoms): 29 to 42 s each on 16 vCPUs (AMD EPYC).", "RPBE single point on a slab in our DFT code, with a search for lower electronic states, 2 runs (84 to 87 atoms): 30 to 41 s each on 16 vCPUs (AMD EPYC).", "searches for saddles and their ends with a learned potential, and not DFT (87 atoms): 21 s on one shared H100.", "rev-vdW-DF2 force constants of an adsorbate by finite differences in our DFT code (87 atoms): 260 s on 16 vCPUs (AMD EPYC)."]}